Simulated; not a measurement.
{"property": "adsorption energy", "adsorbate": "H2Se", "adsorbate_name": "hydrogen selenide", "adsorbate_formula": "H2Se", "surface": "Ru(0001), with a full layer of H in fcc hollows", "series": ["Adsorption of the hydrides of Ge, As, Se and Br on Ru(0001), with a full layer of H in fcc hollows, changing the element", "Adsorption of the hydrides of group 16 on Ru(0001), with a full layer of H in fcc hollows, changing the element", "Adsorption of H2Se on Ru(0001), changing how the surface is ended"], "definition": "The energy of the slab with one adsorbate, less those of the relaxed clean slab and the free adsorbate, so that a negative one means binding. It has no zero-point, thermal or spin–orbit term.", "method": "Plane-wave PAW DFT, with a dipole correction and Gaussian smearing of 0.2 eV, extrapolated to none. r²SCAN+rVV10 relaxed the slabs at a cutoff of 570 eV with a shifted 2×2 mesh, and their energies are single points with a shifted 3×3 mesh. rev-vdW-DF2 and vdW-DF2 each relaxed the lowest structure and its references again, with no search of its own (so a looser form may be lower in it) and with the slab scaled to its own lattice, at 510 eV (570 for vdW-DF2). The free adsorbate is in a box, at Γ with 0.01 eV of smearing. The DFT code's cutoffs are the middle of a smooth edge, and its single points have its search for lower electronic states. The slab's runs have no spin.", "slab": "The slab was cut from the bulk crystal, with 4 atomic layers. The lowest 2 are held at the bulk's places. Its cell has 64 Ru and 16 H, and one adsorbate on one side, which is 0.99 per nm².", "search": "The learned potential PET-MAD with D3 and another learned potential proposed poses from 208 starts and 24 further moves. DFT took a few steps in 10 trials, and went on to relax 4. The search was for the whole molecule, and didn't look for its reactions, whose products may lie much lower. Starts were put in contact, so a barrier may lie between the gas and a structure here.", "known_errors": "This sort of face wasn't checked against measurements. On others r²SCAN+rVV10 mostly bound small adsorbates too strongly, with mean errors of 23% for atoms, radicals and CO on bare metals, 31% for other molecules there and 41% on bare conducting compounds. Against the RPA on its own structures, on Cu, Ru, Mo and TiN, r²SCAN+rVV10 bound molecules more strongly by 0.42 eV on average (44%, in 38 cases), and atoms and radicals by 0.45 eV (12%, in 17). rev-vdW-DF2 did so by 21% and 13%. In 70 random cases, two searches that were at least as thorough as this one differed by over 0.05 eV in five (by up to 1.2 eV, or about 50%), and in a sixth only one of them found a minimum with the molecule whole. So a lower structure is missed in a few per cent or more. In 25 cases, 1.3 to 2 times the area moved the energy by 0.02 eV on average (1%), and 0.19 at most. On ten metallic faces two more held layers moved CO's and O's energies by 0.06 eV on average (2%), and by 0.13 at most.", "adsorption_energy_eV": {"r²SCAN+rVV10": -0.24, "rev-vdW-DF2": -0.2, "vdW-DF2": -0.2}, "agreement": "The 3 functionals agree on the sign. They span 0.04 eV, or 17% of r²SCAN+rVV10's value.", "in_r²SCAN+rVV10": {"geometry": {"about": "A bond here is a distance within 0.4 Å of the sum of two covalent radii, or 0.3 Å with H.", "binding": "No atom of it is within bonding distance of the surface, and it has no ordinary hydrogen bond.", "pair_that_comes_nearest_to_a_bond_ang": {"adsorbate Se to surface Ru": 4.04}, "height_of_its_lowest_Se_over_the_outermost_Ru_ang": 3.78, "its_most_changed_bonds_free_and_adsorbed_ang": {"Se–H": [[1.463, 1.468], [1.463, 1.464]]}, "largest_move_in_the_slab_but_for_H_ang": {"Ru": 0.0}, "shortest_distance_to_its_periodic_images_ang": 9.6}, "parts_of_the_energy_eV": {"straining_the_slab": 0.0, "straining_the_adsorbate": 0.0, "joining_the_two_in_those_shapes": -0.24}, "rVV10's_term_within_the_whole_eV": -0.16, "bader_charges_e": {"net_on_the_adsorbate's_atoms": 0.01}, "dipole_of_the_free_adsorbate_debye": 0.66, "work_function_clean_and_covered_eV": [5.08, 4.89], "d_band_centre_of_the_clean_site_from_the_fermi_level_eV": {"Ru": -1.82}, "vibrations": {"about": "Harmonic and unscaled. The slab is fixed. Modes against the surface are rough, and those under 100 cm⁻¹ aren't listed.", "free_per_cm": [2440, 2426, 1061], "adsorbed_per_cm": [2423, 2397, 1046, 143, 136], "change_of_zero_point_energy_on_adsorption_eV": 0.02}, "structure": {"about": "In Å, from the slab's nearest atom, with z along the outward normal.", "cell_ang": [[10.788, 0.0, 0.0], [-5.394, 9.343, 0.0], [0.0, 0.0, 24.0]], "adsorbate": ["Se 1.35 -1.12 2.75", "H 1.35 -0.71 4.16", "H 1.33 0.28 2.32"], "nearest_atoms_of_the_slab": ["H 0.00 0.00 0.00", "H 2.70 0.00 0.00", "H 1.35 -2.35 -0.01", "H 1.35 2.33 0.01", "Ru 1.35 0.77 -1.03", "Ru 2.70 -1.56 -1.03", "Ru 0.00 -1.56 -1.03", "H -1.35 -2.35 0.01", "H 4.05 -2.34 0.01", "H -1.35 2.33 0.01"]}}, "as_the_other_functionals_relaxed_it": {"rev-vdW-DF2": {"lattice_longer_by_percent": 0.5, "distance_from_its_Se_to_Ru_ang": 4.07}, "vdW-DF2": {"lattice_longer_by_percent": 3.6, "distance_from_its_Se_to_Ru_ang": 4.2}}, "orbital_levels_from_the_vacuum_eV": {"about": "An empty level within 1.2 eV of the vacuum is left out.", "r²SCAN+rVV10": {"free_adsorbate": {"highest_filled": -6.19}}}, "runs_below": "They are those on the slab with its adsorbate, and any that ran out of memory. The references' had like inputs, and are left out with their warnings. The first steps were stopped after six on purpose, which the DFT code can call a failure.", "run_times": ["relaxations with a learned potential, and not DFT (83 atoms): 13 s on one shared H100.", "search for poses with the learned potential PET-MAD-S 1.6.0 and D3 (83 atoms): 448 s on 16 vCPUs (AMD EPYC).", "r²SCAN+rVV10 first steps from several poses in the DFT code, 3 runs (83 atoms): 708 to 1,307 s each on 8 vCPUs (AMD EPYC, Intel Xeon).", "r²SCAN+rVV10 relaxation (83 atoms): 59 s on 8 vCPUs (AMD EPYC).", "r²SCAN+rVV10 forces at displaced structures, for vibrations, in the DFT code (83 atoms): 2,065 s on 8 vCPUs (Intel Xeon).", "r²SCAN+rVV10 single point, 4 runs (83 atoms): 372 to 550 s each on 8 vCPUs (AMD EPYC, Intel Xeon).", "rev-vdW-DF2 relaxation (83 atoms): 704 s on 8 vCPUs (Intel Xeon).", "rev-vdW-DF2 single point (83 atoms): 63 s on 8 vCPUs (AMD EPYC).", "vdW-DF2 relaxation (83 atoms): 227 s on 8 vCPUs (AMD EPYC).", "vdW-DF2 single point (83 atoms): 228 s on 8 vCPUs (Intel Xeon)."]}